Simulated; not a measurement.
{"formula": "TbAsS", "space_group": "Pnma", "property": "optical response and colour of a metal", "method": {"name": "r²SCAN", "program": "our DFT code", "known_error": "In our tests on 21 metals, its reflectance near 633 nm missed the measured one by 4 percentage points in the median, but by 19 to 28 in copper, TiN and AuAl₂, and in an earlier test by 38 in VN."}, "notes": ["The spectrum is that of independent particles, without local fields or spin–orbit coupling. The free electrons' damping isn't calculated, but taken as 0.1 eV. The transitions between bands are smeared by 0.1 eV, and their lifetimes, which would smooth peaks and dips, are left out.", "A reflectance is a flat surface's at normal incidence, and the colour is that of its mirror reflection in daylight. They and ε are means over polarisations. The film is free-standing and has that mean ε, and the sunlight is AM1.5G. The sphere is far smaller than the wavelength, and a value for a range is a mean over photon energy.", "The 4f electrons of Tb are held in the core, so every transition from or to them is missing.", "The remaining notes are on the crystal's structure and ground state.", "Tb is calculated as trivalent, with its 4f electrons held in the core, so their moment and levels are left out. Its PAW file is pslibrary's, regenerated with an added f projector that was set by agreement with VASP."], "caution": "Some of these results are doubtful; see the notes after them.", "values": {"unscreened_plasma_energy_of_free_electrons_eV": null, "polarisation_of_plasmon_and_onset": "none, as they are those of the mean ε", "lowest_plasmon_eV": null, "interband_onset_eV": null, "reflectance_percent": {"450 nm": 37, "550 nm": 44, "633 nm": 48, "650 nm": 48}, "permittivity_at_633_nm": {"ε1": 3.0, "ε2": 19}, "interband_ε2": {"0.5 eV": 20, "0.75 eV": 22, "1 eV": 20, "1.25 eV": 17, "1.5 eV": 16, "2 eV": 17, "3 eV": 7.7, "5 eV": 9.8}, "colour_CIELAB": {"L*": 73, "a*": 1, "b*": 10, "C*": 10}, "sunlight_absorbed_by_an_opaque_piece_percent": 55, "daylight_through_a_10_nm_film_percent": 36, "width_of_hyperbolic_range_eV": 0.0, "absorption_of_a_small_sphere_in_water_um2_per_um3": {"400 to 700 nm": 14, "700 to 1350 nm": 3.4}, "mean_interband_ε2_from_800_to_2500_nm": 19}, "structure": {"cell": {"a": 17.026, "b": 3.822, "c": 3.862}, "sites": [["Tb", "4c", 0.1456, 0.25, 0.2336], ["As", "4c", 0.0015, 0.25, 0.7145], ["S", "4c", 0.313, 0.25, 0.2363]], "relaxed_in": "r²SCAN", "starting_structure": "a calculated one from the Open Quantum Materials Database"}, "ground_state": {"method": "r²SCAN", "program": "our DFT code", "energy_above_hull_meV_per_atom": 0, "magnetic_order_without_4f_moments": "none"}, "notes_on_the_results": {"notes": ["In this method it is a semimetal, whose few free carriers depend on how the Fermi level is smeared. Their plasma energy comes out about 0.5 eV (0.1 along a, 0.9 along b and 0.4 along c), which is too rough to count as a value, and the plasmon gets none either.", "Up to 8 eV, the mean ε₂ of the transitions between bands has local peaks of 19 at 1.8 eV and 11 at 5.7 eV. It is already over 1 at 0.3 eV, the lowest energy that is looked at, so no onset is given.", "At 633 nm, by axis, ε is 9.4 + 4.0i along a, −4.0 + 21i along b and 3.5 + 30i along c. Depending on the polarisation, it reflects 28% along a, 58% along b and 59% along c, a contrast of 30 points by the unrounded values.", "Between 0.5 and 5 eV, a small sphere of it in water absorbs with its most prominent peak at 3.26 eV, where its cross-section for each volume is 25 μm² per μm³ and ε is 0.47 + 7.6i for the polarisation that absorbs most. By 5 eV that cross-section has risen further, to 35. The sphere's plasmon needs ε₁ near −3.5 and a small ε₂.", "From 1.83 eV to 2.81 eV, ε₁ is negative for one polarisation and positive for another, and that is the widest of several such stretches. But to count as hyperbolic it has to be larger in size than ε₂ in both, and no such range is 0.05 eV wide. Within that stretch it comes nearest at 2.16 eV, where ε is 9.3 + 3.6i along a, −5.8 + 14i along b and −1.9 + 20i along c.", "The remaining notes are on the crystal's structure and ground state.", "Only estimates put some other structures of this formula higher, so one may still be lower. They rest on stored DFT results in VASP's r²SCAN, shifted by a fit to the scale of our DFT code's r²SCAN. Only the shift depends on structures that a learned potential relaxed.", "The ground state's bands, in r²SCAN, touch or overlap only slightly, and that functional can close a real gap."]}, "run_times": {"this_property": ["Our DFT code, r²SCAN single point with independent-particle optics (12 atoms, 128 k-points, 92 empty bands): 40 min on 4 vCPUs (AMD EPYC)."]}}